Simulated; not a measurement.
{"formula": "SrEuZn2O2S2", "space_group": "P3m1", "property": "relaxed structure and formation energy", "method": {"name": "r²SCAN", "program": "dft", "known_error": "On compounds other than oxides and halides in our tests, it missed measured formation enthalpies by 0.06 eV per atom and volumes by 1.6% on average. Its competing phases and elements may have used any of our builds. Put on one zero, their energies agreed within 0.13 meV per atom in nine of ten, but about one magnetic run in fifty ended in another state."}, "notes": ["A learned potential took the relaxation's first steps, and DFT finished it. No distortion of lower symmetry was looked for, except any that an order of spins or orbitals brings, so the crystal may be unstable against one.", "The hull is built from a list of measured and predicted phases of these elements, in the same method. Most of those were relaxed by a learned potential and then loosely by DFT, which in a few left the potential's cell as it was.", "The states at the Fermi level are averaged over about 0.1 eV.", "A label such as Zn1 counts that element's sites, in the structure's order.", "Our list of phases has no other structure of this formula, so none was compared.", "r²SCAN can make the volume of a compound of divalent Eu 5% too small.", "Going by its formulas, the lowest mixture of competing phases holds more trivalent Eu than the crystal does. r²SCAN binds that ion too weakly, and so puts the crystal too low against that mixture, by up to about 50 meV per atom.", "r²SCAN can choose the wrong magnetic order in a metal."], "caution": "Some of these results are doubtful; see the notes after them.", "values": {"formation_energy_eV_per_atom": -2.05, "energy_above_hull_meV_per_atom": 11, "cohesive_energy_eV_per_atom": 4.36, "band_gap_eV": 0.0, "states_at_fermi_level_per_eV_per_atom": 0.13, "unenhanced_sommerfeld_coefficient_mJ_per_K2_per_mol_of_atoms": 0.32, "density_g_per_cm3": 5.12, "volume_Å3_per_atom": 18.9, "magnetic_order": "ferromagnetic", "kind_of_order_is_decided_in_this_method": false, "net_moment_μB_per_formula_unit": 6.98, "dimensions_of_bonding": 3, "is_polar": true, "nearest_neighbours_Å": {"Zn–O": 1.89, "Eu–O": 2.38, "Sr–O": 2.38, "Zn–S": 2.4}, "neighbours": {"Sr": "3 O at 2.38 Å and 3 S at 3.22 Å [1 more S at 3.51 Å]", "Eu": "3 O at 2.38 Å and 3 S at 3.14 Å [1 more S at 3.49 Å]", "Zn1 and Zn2": "1 O at 1.89 to 1.90 Å and 3 S at 2.40 Å [ZnOS₃ tetrahedron]", "O1": "1 Zn at 1.90 Å and 3 Eu at 2.38 Å", "O2": "1 Zn at 1.89 Å and 3 Sr at 2.38 Å", "S1": "3 Zn at 2.40 Å and 3 Eu at 3.14 Å", "S2": "3 Zn at 2.40 Å and 3 Sr at 3.22 Å"}, "shortest_distances_of_other_pairs_Å": {"Eu–Zn": 3.48, "Sr–Zn": 3.49, "Sr–Sr": 3.9, "Eu–Eu": 3.9, "Zn–Zn": 3.9}, "lowest_mixture_of_other_formulas": [{"formula": "SrZnOS", "space_group": "P6_3mc", "share_of_atoms": 0.349, "formation_energy_eV_per_atom": -2.054, "structure_is_from": "OQMD"}, {"formula": "Eu3O4", "space_group": "Pnma", "share_of_atoms": 0.285, "formation_energy_eV_per_atom": -3.175, "structure_is_from": "the Materials Project"}, {"formula": "ZnS", "space_group": "F-43m", "share_of_atoms": 0.25, "formation_energy_eV_per_atom": -0.982, "structure_is_from": "the Materials Project"}, {"formula": "SrS", "space_group": "Fm-3m", "share_of_atoms": 0.075, "formation_energy_eV_per_atom": -2.464, "structure_is_from": "the Materials Project"}, {"formula": "Eu4Zn51", "space_group": "R-3", "share_of_atoms": 0.041, "formation_energy_eV_per_atom": -0.227, "structure_is_from": "the Materials Project"}], "energy_above_that_mixture_meV_per_atom": 11}, "structure": {"cell": {"a": 3.897, "c": 11.497}, "sites": [["Sr", "1a", 0, 0, 0], ["Eu", "1b", "1/3", "2/3", 0.5033], ["Zn", "1c", "2/3", "1/3", 0.2719], ["Zn", "1c", "2/3", "1/3", 0.7677], ["O", "1c", "2/3", "1/3", 0.4371], ["O", "1c", "2/3", "1/3", 0.9321], ["S", "1a", 0, 0, 0.6944], ["S", "1b", "1/3", "2/3", 0.1998]], "relaxed_in": "r²SCAN", "before_relaxation": {"source": "a calculated one from the Open Quantum Materials Database", "space_group": "P3m1", "cell": {"a": 3.873, "c": 11.535}, "sites": [["Sr", "1a", 0, 0, 0], ["Eu", "1b", "1/3", "2/3", 0.4974], ["Zn", "1c", "2/3", "1/3", 0.2734], ["Zn", "1c", "2/3", "1/3", 0.7629], ["O", "1c", "2/3", "1/3", 0.4389], ["O", "1c", "2/3", "1/3", 0.9294], ["S", "1a", 0, 0, 0.6871], ["S", "1b", "1/3", "2/3", 0.1986]]}}, "notes_on_the_results": {"notes": ["Through its 3 O and 3 S, Sr shares edges with 6 Sr and 3 Zn, and corners with 6 Zn. Through its 3 O and 3 S, Eu shares edges with 6 Eu and 3 Zn, and corners with 6 Zn. Through its 1 O and 3 S, Zn1 shares edges with 3 Sr, and corners with 3 Sr, 3 Eu and 6 Zn (Zn–S–Zn 109°). Through its 1 O and 3 S, Zn2 shares edges with 3 Eu, and corners with 3 Sr, 3 Eu and 6 Zn (Zn–S–Zn 108°).", "The formation energy is relative to fcc Sr (ferromagnetic in r²SCAN, unlike the real metal; the moments lower that metal by about 8 meV per Sr atom), distorted bcc Eu (antiferromagnetic in r²SCAN), hcp Zn, O₂ molecules and orthorhombic S₈.", "The magnetic order is undecided, since the lowest states are too close to rank with confidence.", "It has no gap, as the valence and conduction bands overlap, by at least 0.28 eV. r²SCAN puts europium's filled 4f states too high, which often closes a gap, and then makes its magnetic order unreliable. In that functional the crystal's electrons nearly fill whole bands, so the real one may well be a semiconductor."]}, "run_times": {"relaxation_and_ground_state": ["The learned potential PET-OMat, first guess at the structure, which DFT may not use (8 atoms): 14 s on 4 vCPUs (Intel Xeon).", "r²SCAN single point, 4 runs (8 atoms, spin-polarised): from 19 s (72 k-points) to 52 s (300 k-points, light settings) on 4 vCPUs (Intel Xeon), summing to 2.1 min.", "r²SCAN single point, 8 runs (spin-polarised): from 11 s (16 atoms, 144 k-points, light settings) to 53 s (32 atoms, 72 k-points, light settings) on 16 vCPUs (Intel Xeon), summing to 3.2 min.", "r²SCAN relaxation (8 atoms, 400 k-points, spin-polarised, 5 steps): 26 s on 16 vCPUs (Intel Xeon).", "r²SCAN single point with band energies, 3 runs (8 atoms, 882 k-points, spin-polarised): from 25 s (bands at 8 k-points) to 76 s (bands at 581 k-points) on 16 vCPUs (Intel Xeon), summing to 2.5 min.", "Together these used 1.8 vCPU-hours."]}}